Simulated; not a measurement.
{"formula": "Cu2Al2Te3Se", "space_group": "C2", "property": "spontaneous polarisation and its reversal", "method": {"name": "r²SCAN+rVV10, with a search for a non-polar structure from which the Berry phase could be followed, at 0 K", "program": "The DFT code, with our own scripts for that search", "known_error": "The error of these figures isn't known, since our tests against measurement counted no such run."}, "notes": ["Of six far references that were found, DFT was given only the two that a learned potential, PET-OMat, chose after relaxing each itself. No value here is the potential's.", "The search can miss a real ferroelectric, as in our tests it did NaNO₂, which reverses by turning its groups.", "The values leave out spin–orbit coupling.", "The remaining notes are on the crystal's structure and ground state.", "r²SCAN+rVV10 puts Cu's and Ag's filled d levels too high, so such a compound's gap is typically 0.6 to 1.1 eV too narrow, and can close."], "caution": "Some of these results are doubtful; see the notes after them.", "structure": {"cell": {"a": 13.076, "b": 5.901, "c": 5.909, "beta": 116.39}, "sites": [["Cu", "4c", 0.1195, 0, 0.8569], ["Al", "4c", 0.1204, 0.474, 0.3827], ["Te", "2a", 0, 0.7421, 0], ["Te", "4c", 0.2498, 0.7359, 0.7594], ["Se", "2b", 0, 0.236, 0.5]], "relaxed_in": "r²SCAN+rVV10", "starting_structure": "a calculated one from the Open Quantum Materials Database"}, "values": {"spontaneous_polarisation_μC_per_cm2": null, "switching_barrier_upper_bound_meV_per_atom": null, "polar_well_depth_upper_bound_meV_per_atom": null, "ideal_switching_field_upper_bound_MV_per_cm": null}, "ground_state": {"method": "r²SCAN+rVV10", "program": "dft", "energy_above_hull_meV_per_atom": 13, "magnetic_order": "none"}, "notes_on_the_results": {"notes": ["This run failed a check, so its figures are only in these notes, as calculated, and aren't given as values. The non-polar structure that was found is so distant that, without a firm path to it, it says little of the polar well.", "No polarisation or barrier is given. The reference is a non-polar structure halfway to the reversed crystal, but it has no gap, or one under 0.15 eV, in r²SCAN+rVV10 (whose gaps are usually too narrow). Each atom is taken straight to a nearby place of its kind in the reversed copy, so routes on which a group turns far, and most on which layers slide, aren't tried.", "Relaxed with its symmetry held, the reference has space group C2/m, and came out 246 meV per atom above the crystal.", "With its own axes and origin, it has a = 13.505 Å, b = 4.426 Å, c = 6.472 Å and beta = 105.13°, with Cu at 4i (0.4282, 0, 0.8116), Al at 4i (0.3604, 0, 0.157), Te at 2a (0, 0, 0), Te at 4i (0.2321, 0, 0.7305) and Se at 2d (0, 0.5, 0.5).", "Another reference, in space group Immm, lies 586 meV per atom above the crystal. It gives no polarisation, since it has no gap, or one under 0.15 eV, in r²SCAN+rVV10 (whose gaps are usually too narrow).", "The search found only far references, which take a large shear, or a shift of over 1.2 Å for some atom or 0.56 Å as a root mean square. A real crystal may well not switch by so long a route."]}, "run_times": {"this_property": ["The learned potential PET-OMat, screening of polarisation-switching paths (8 atoms, 6 paths): 25 s on 4 vCPUs (AMD EPYC).", "r²SCAN+rVV10 relaxation, 2 runs (8 atoms): 44 s (48 k-points, 14 steps) and 55 s (72 k-points, 21 steps) on 4 vCPUs (AMD EPYC).", "r²SCAN+rVV10 relaxation, 3 runs (8 atoms): from 15 s (225 k-points, 6 steps) to 20 s (512 k-points, 5 steps) on 16 vCPUs (AMD EPYC), summing to 51 s.", "r²SCAN+rVV10 single point, 2 runs (8 atoms, 512 k-points): 10 to 12 s each on 16 vCPUs (AMD EPYC).", "Together these used 28 vCPU-minutes."]}}